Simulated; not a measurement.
{"formula": "LaMnN3", "space_group": "C2/m", "property": "band gap", "method": {"name": "HSE06, without phonons or spin–orbit coupling", "program": "dft", "known_error": "In our tests on 44 magnetic insulators of 3d metals, HSE06 missed the measured gap, mostly an edge of absorption, by 0.7 eV on average, and was usually too wide."}, "notes": ["Coordinates of k are in the reciprocal axes of the conventional cell.", "The remaining notes are on the crystal's structure and ground state.", "r²SCAN can choose the wrong magnetic order, or give one to a crystal that really has none."], "values": {"band_gap_eV": 1.93, "gap_type": "indirect", "valence_top_at": "zone-boundary point k = (1, 0, 0)", "conduction_bottom_at": "zone-boundary point k = (1, 0, −0.5)", "least_direct_gap_eV": 2.2, "least_direct_gap_at": "zone-boundary point k = (1, 0, −0.5)"}, "structure": {"cell": {"a": 11.066, "b": 4.191, "c": 7.062, "beta": 120.02}, "sites": [["La", "4i", 0.2257, 0, 0.2573], ["Mn", "4i", 0.0419, 0, 0.6941], ["N", "4i", 0.1511, 0, 0.5449], ["N", "8j", 0.0845, 0.3508, 0.8814]], "relaxed_in": "r²SCAN", "starting_structure": "a calculated one from the Materials Project"}, "ground_state": {"method": "r²SCAN", "program": "dft", "energy_above_hull_meV_per_atom": 84, "band_gap_eV": 0.99, "magnetic_order": "antiferromagnetic"}, "run_times": {"this_property": ["HSE06 single point with band energies (10 atoms, 60 k-points, bands at 4 k-points, spin-polarised): 39 s on 16 vCPUs (AMD EPYC)."]}}